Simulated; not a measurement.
{"formula": "Bi2NiMnO6", "space_group": "P2_1/c", "property": "infrared spectrum", "method": {"name": "r²SCAN+U (U = 2.4 eV on Ni and 1.7 eV on Mn), from the harmonic vibrations at Γ and the Born charges, with those charges from Berry phases, and with the electronic permittivity in HSE06", "program": "dft", "known_error": "In our tests of r²SCAN on 200 measured infrared and Raman lines of 41 crystals, half of the frequencies were within 1.6% and nine in ten within 7%, soft ones worst, but no intensity was compared with a measurement; none of those tests was on a magnet."}, "notes": ["In our tests HSE06's electronic permittivity was 5% below the measured one in MnO, and 7 to 25% below PBEsol+U's in four oxides.", "By symmetry, the optical modes are 12Ag + 12Bg, seen in Raman spectra alone; and 17Au + 16Bu, seen in infrared spectra alone.", "Only a few kinds of bond are examined in naming a mode's motion, so it may also stretch others.", "The lines are at their harmonic, transverse frequencies. Stability away from Γ wasn't calculated. Intensities are areas, averaged over directions and for a mole of the formula as it's written. A relative one has the largest as 100, and is null where symmetry forbids the line. Brackets give the direction of the field that is absorbed. Only the main shares of the kinetic energy are given.", "The values leave out spin–orbit coupling.", "The remaining notes are on the crystal's structure and ground state.", "In our tests on oxides, the gap in r²SCAN with a U missed measured ones by 0.5 eV on average, and was about as often too wide as too narrow.", "r²SCAN+U can choose the wrong magnetic order, or give one to a crystal that really has none."], "caution": "Some of these results are doubtful; see the notes after them.", "structure": {"cell": {"a": 5.359, "b": 5.624, "c": 9.371, "beta": 124.77}, "sites": [["Bi", "4e", 0.235, 0.0554, 0.7425], ["Ni", "2a", 0, 0, 0], ["Mn", "2d", 0.5, 0, 0.5], ["O", "4e", 0.1702, 0.1888, 0.4662], ["O", "4e", 0.2586, 0.7198, 0.4525], ["O", "4e", 0.3442, 0.0291, 0.2589]], "relaxed_in": "r²SCAN+U (U = 2.4 eV on Ni and 1.7 eV on Mn)", "starting_structure": "a calculated one from the Materials Project"}, "values": {"infrared_active_lines": 33, "strongest_line_cm-1": 411, "its_intensity_km_per_mol": 1339, "total_intensity_km_per_mol": 11193, "highest_polar_longitudinal_frequency_cm-1": 628, "lines": [{"frequency_cm-1": 50, "symmetry": "Ag", "relative_intensity": null, "raman_active": true, "kinetic_energy": "Bi 89%"}, {"frequency_cm-1": 53, "symmetry": "Au (∥ b)", "relative_intensity": 0, "raman_active": false, "kinetic_energy": "Bi 98%"}, {"frequency_cm-1": 65, "symmetry": "Bu (⊥ b)", "relative_intensity": 93, "raman_active": false, "kinetic_energy": "O 49%, Bi 30%"}, {"frequency_cm-1": 70, "symmetry": "Bg", "relative_intensity": null, "raman_active": true, "kinetic_energy": "Bi 99%"}, {"frequency_cm-1": 74, "symmetry": "Ag", "relative_intensity": null, "raman_active": true, "kinetic_energy": "Bi 98%"}, {"frequency_cm-1": 89, "symmetry": "Au (∥ b)", "relative_intensity": 2, "raman_active": false, "kinetic_energy": "Bi 87%"}, {"frequency_cm-1": 92, "symmetry": "Ag", "relative_intensity": null, "raman_active": true, "kinetic_energy": "Bi 91%"}, {"frequency_cm-1": 94, "symmetry": "Bu (⊥ b)", "relative_intensity": 54, "raman_active": false, "kinetic_energy": "Bi 58%, O 25%"}, {"frequency_cm-1": 100, "symmetry": "Bu (⊥ b)", "relative_intensity": 42, "raman_active": false, "kinetic_energy": "Bi 62%, O 24%"}, {"frequency_cm-1": 110, "symmetry": "Bg", "relative_intensity": null, "raman_active": true, "kinetic_energy": "Bi 98%"}, {"frequency_cm-1": 119, "symmetry": "Au (∥ b)", "relative_intensity": 66, "raman_active": false, "kinetic_energy": "O 36%, Bi 32%, Mn 20%"}, {"frequency_cm-1": 140, "symmetry": "Bg", "relative_intensity": null, "raman_active": true, "kinetic_energy": "Bi 95%"}, {"frequency_cm-1": 156, "symmetry": "Au (∥ b)", "relative_intensity": 0, "raman_active": false, "kinetic_energy": "Ni 46%, O 37%, Mn 15%"}, {"frequency_cm-1": 173, "symmetry": "Bu (⊥ b)", "relative_intensity": 1, "raman_active": false, "kinetic_energy": "Ni 43%, O 28%, Mn 27%"}, {"frequency_cm-1": 205, "symmetry": "Ag", "relative_intensity": null, "raman_active": true, "kinetic_energy": "O 89%"}, {"frequency_cm-1": 208, "symmetry": "Au (∥ b)", "relative_intensity": 4, "raman_active": false, "kinetic_energy": "Ni 74%"}, {"frequency_cm-1": 208, "symmetry": "Bg", "relative_intensity": null, "raman_active": true, "kinetic_energy": "O 100%"}, {"frequency_cm-1": 230, "symmetry": "Bu (⊥ b)", "relative_intensity": 27, "raman_active": false, "kinetic_energy": "Ni 54%, O 36%"}, {"frequency_cm-1": 235, "symmetry": "Au (∥ b)", "relative_intensity": 6, "raman_active": false, "kinetic_energy": "O 41%, Ni 36%, Mn 20%"}, {"frequency_cm-1": 237, "symmetry": "Bu (⊥ b)", "relative_intensity": 22, "raman_active": false, "kinetic_energy": "O 47%, Ni 47%"}, {"frequency_cm-1": 245, "symmetry": "Bg", "relative_intensity": null, "raman_active": true, "kinetic_energy": "O 97%"}, {"frequency_cm-1": 254, "symmetry": "Ag", "relative_intensity": null, "raman_active": true, "kinetic_energy": "O 92%"}, {"frequency_cm-1": 254, "symmetry": "Au (∥ b)", "relative_intensity": 34, "raman_active": false, "kinetic_energy": "Ni 47%, O 41%"}, {"frequency_cm-1": 261, "symmetry": "Bu (⊥ b)", "relative_intensity": 43, "raman_active": false, "kinetic_energy": "Ni 76%, O 20%"}, {"frequency_cm-1": 263, "symmetry": "Au (∥ b)", "relative_intensity": 12, "raman_active": false, "kinetic_energy": "Ni 51%, Mn 24%, O 24%"}, {"frequency_cm-1": 285, "symmetry": "Ag", "relative_intensity": null, "raman_active": true, "kinetic_energy": "O 99%"}, {"frequency_cm-1": 292, "symmetry": "Au (∥ b)", "relative_intensity": 0, "raman_active": false, "kinetic_energy": "O 82%"}, {"frequency_cm-1": 301, "symmetry": "Bg", "relative_intensity": null, "raman_active": true, "kinetic_energy": "O 97%"}, {"frequency_cm-1": 305, "symmetry": "Bu (⊥ b)", "relative_intensity": 9, "raman_active": false, "kinetic_energy": "O 62%, Ni 19%, Mn 18%"}, {"frequency_cm-1": 322, "symmetry": "Ag", "relative_intensity": null, "raman_active": true, "kinetic_energy": "O 99%"}, {"frequency_cm-1": 325, "symmetry": "Bu (⊥ b)", "relative_intensity": 0, "raman_active": false, "kinetic_energy": "O 68%, Mn 22%"}, {"frequency_cm-1": 341, "symmetry": "Au (∥ b)", "relative_intensity": 0, "raman_active": false, "kinetic_energy": "O 85%"}, {"frequency_cm-1": 356, "symmetry": "Bg", "relative_intensity": null, "raman_active": true, "kinetic_energy": "O 99%"}, {"frequency_cm-1": 363, "symmetry": "Au (∥ b)", "relative_intensity": 0, "raman_active": false, "kinetic_energy": "O 79%, Mn 18%"}, {"frequency_cm-1": 373, "symmetry": "Bu (⊥ b)", "relative_intensity": 21, "raman_active": false, "kinetic_energy": "Mn 54%, O 39%"}, {"frequency_cm-1": 379, "symmetry": "Au (∥ b)", "relative_intensity": 55, "raman_active": false, "kinetic_energy": "Mn 50%, O 49%"}, {"frequency_cm-1": 381, "symmetry": "Bg", "relative_intensity": null, "raman_active": true, "kinetic_energy": "O 99%"}, {"frequency_cm-1": 387, "symmetry": "Ag", "relative_intensity": null, "raman_active": true, "kinetic_energy": "O 100%"}, {"frequency_cm-1": 397, "symmetry": "Bu (⊥ b)", "relative_intensity": 32, "raman_active": false, "kinetic_energy": "O 68%, Mn 31%"}, {"frequency_cm-1": 407, "symmetry": "Au (∥ b)", "relative_intensity": 6, "raman_active": false, "kinetic_energy": "O 65%, Mn 32%"}, {"frequency_cm-1": 411, "symmetry": "Bu (⊥ b)", "relative_intensity": 100, "raman_active": false, "kinetic_energy": "O 55%, Mn 44%"}, {"frequency_cm-1": 415, "symmetry": "Ag", "relative_intensity": null, "raman_active": true, "kinetic_energy": "O 100%"}, {"frequency_cm-1": 454, "symmetry": "Bu (⊥ b)", "relative_intensity": 14, "raman_active": false, "kinetic_energy": "O 88%"}, {"frequency_cm-1": 464, "symmetry": "Au (∥ b)", "relative_intensity": 2, "raman_active": false, "kinetic_energy": "O 86%", "motion": "stretches Ni–O"}, {"frequency_cm-1": 466, "symmetry": "Bg", "relative_intensity": null, "raman_active": true, "kinetic_energy": "O 100%", "motion": "stretches Ni–O and Mn–O"}, {"frequency_cm-1": 467, "symmetry": "Ag", "relative_intensity": null, "raman_active": true, "kinetic_energy": "O 100%", "motion": "stretches Mn–O and Ni–O"}, {"frequency_cm-1": 486, "symmetry": "Ag", "relative_intensity": null, "raman_active": true, "kinetic_energy": "O 100%", "motion": "stretches Mn–O and Ni–O"}, {"frequency_cm-1": 488, "symmetry": "Bu (⊥ b)", "relative_intensity": 4, "raman_active": false, "kinetic_energy": "O 88%", "motion": "stretches Mn–O and Ni–O"}, {"frequency_cm-1": 489, "symmetry": "Bg", "relative_intensity": null, "raman_active": true, "kinetic_energy": "O 100%"}, {"frequency_cm-1": 490, "symmetry": "Au (∥ b)", "relative_intensity": 60, "raman_active": false, "kinetic_energy": "O 87%", "motion": "stretches Mn–O"}, {"frequency_cm-1": 513, "symmetry": "Au (∥ b)", "relative_intensity": 19, "raman_active": false, "kinetic_energy": "O 85%", "motion": "stretches Mn–O and Ni–O"}, {"frequency_cm-1": 518, "symmetry": "Bu (⊥ b)", "relative_intensity": 38, "raman_active": false, "kinetic_energy": "O 89%", "motion": "stretches Mn–O and Ni–O"}, {"frequency_cm-1": 529, "symmetry": "Bu (⊥ b)", "relative_intensity": 66, "raman_active": false, "kinetic_energy": "O 84%", "motion": "stretches Mn–O and Ni–O"}, {"frequency_cm-1": 553, "symmetry": "Au (∥ b)", "relative_intensity": 3, "raman_active": false, "kinetic_energy": "O 73%, Mn 27%", "motion": "stretches Mn–O"}, {"frequency_cm-1": 566, "symmetry": "Bg", "relative_intensity": null, "raman_active": true, "kinetic_energy": "O 99%", "motion": "stretches Ni–O and Mn–O"}, {"frequency_cm-1": 591, "symmetry": "Bg", "relative_intensity": null, "raman_active": true, "kinetic_energy": "O 100%", "motion": "stretches Mn–O and Ni–O"}, {"frequency_cm-1": 609, "symmetry": "Ag", "relative_intensity": null, "raman_active": true, "kinetic_energy": "O 100%", "motion": "stretches Mn–O and Ni–O"}]}, "ground_state": {"method": "r²SCAN+U", "program": "dft", "energy_above_hull_meV_per_atom": 19, "magnetic_order": "ferromagnetic"}, "notes_on_the_results": {"notes": ["The second strongest line, at 65 cm⁻¹, is 93% as strong as the strongest, so a small error could make them change places.", "The Born charges, as means over directions and each element's atoms, are 5.22 for Bi, 2.51 for Ni, 4.00 for Mn and −2.82 for O. A line's dipole needn't follow from the mean Born charges, since their principal values run from −3.86 to −1.67 for O."]}, "run_times": {"this_property": ["r²SCAN+U finite-difference Γ-point phonons with their ground state, 2 runs (20 atoms, spin-polarised): 10 min (96 k-points) and 36 min (378 k-points) on 16 vCPUs (AMD EPYC).", "r²SCAN+U single point with Berry-phase polarisation, 31 runs (20 atoms, 245 k-points, spin-polarised): 32 to 99 s each on 16 vCPUs (AMD EPYC), summing to 42 min.", "HSE06 single point (20 atoms, 36 k-points, spin-polarised): 54 s on 16 vCPUs (AMD EPYC).", "HSE06 DFPT permittivity and Born charges with their ground state (20 atoms, 36 k-points, further k-points of its own for the field's response, spin-polarised): 7.8 min on 32 vCPUs (AMD EPYC).", "Together these used 28 vCPU-hours."]}}